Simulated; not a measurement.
{"formula": "C10H10Cl2", "space_group": "P2_1", "property": "effective masses", "method": {"name": "r²SCAN+rVV10 without spin–orbit coupling or phonons, as the bare bands' conductivity masses, averaged over each edge's carriers at 300 K", "program": "The DFT code and BoltzTraP2 26.3.1"}, "notes": ["A carrier's mass is the harmonic mean over directions.", "The distance to the next band is the least at one k-point, among the states within 0.1 eV of the edge.", "Values are capped at 50 mₑ. A heavier mass is only rough, and the interpolation's noise can make it far too light.", "Coordinates of k are in the reciprocal axes of the conventional cell.", "The remaining notes are on the crystal's structure and ground state.", "In a crystal of molecules, the gap in r²SCAN+rVV10 was typically 35 to 45% narrower than by G₀W₀ in our tests."], "caution": "Some of these results are doubtful; see the notes after them.", "structure": {"cell": {"a": 7.267, "b": 7.596, "c": 8.024, "beta": 101.48}, "sites": [["C", "2a", 0.0016, 0, 0.0685], ["C", "2a", 0.0402, 0.5593, 0.762], ["C", "2a", 0.1311, 0.0461, 0.3795], ["C", "2a", 0.1804, 0.076, 0.0323], ["C", "2a", 0.212, 0.0755, 0.8662], ["C", "2a", 0.2956, 0.1517, 0.342], ["C", "2a", 0.3207, 0.1431, 0.1619], ["C", "2a", 0.3776, 0.1403, 0.8291], ["C", "2a", 0.4878, 0.2069, 0.124], ["C", "2a", 0.4832, 0.7064, 0.0413], ["H", "2a", 0.0123, 0.8561, 0.0688], ["H", "2a", 0.0819, 0.6983, 0.7682], ["H", "2a", 0.1162, 0.5314, 0.0349], ["H", "2a", 0.0999, 0.0838, 0.5016], ["H", "2a", 0.1025, 0.0238, 0.766], ["H", "2a", 0.156, 0.4839, 0.7297], ["H", "2a", 0.3546, 0.7585, 0.0704], ["H", "2a", 0.4002, 0.1394, 0.6997], ["H", "2a", 0.4254, 0.1191, 0.4303], ["H", "2a", 0.4064, 0.76, 0.7737], ["Cl", "2a", 0.21, 0.8175, 0.4077], ["Cl", "2a", 0.2528, 0.3831, 0.3971]], "relaxed_in": "r²SCAN+rVV10", "starting_structure": "a measured one from the Crystallography Open Database"}, "values": {"electron_mass_mₑ": 1.6, "electron_masses_by_direction_mₑ": {"along b": 0.56, "at 6° from [101]": 26, "at 12° from [10−1]": "over 50"}, "electron_density_of_states_mass_mₑ": 9.6, "effective_density_of_conduction_states_at_300_K_per_cm3": 7.5e+20, "conduction_bottom_at": "near k = (0.22, 0.5, 0.33)", "distance_to_the_next_conduction_band_eV": 0.0, "hole_mass_mₑ": 4.7, "hole_masses_by_direction_mₑ": {"along a": 3.1, "along b": 3.3, "normal to the ab plane": "over 50"}, "hole_density_of_states_mass_mₑ": 4.8, "effective_density_of_valence_states_at_300_K_per_cm3": 2.7e+20, "valence_top_at": "Γ", "distance_to_the_next_valence_band_eV": 0.12}, "ground_state": {"method": "r²SCAN+rVV10", "program": "dft", "energy_above_hull_meV_per_atom": 111, "magnetic_order": "none"}, "notes_on_the_results": {"notes": ["Electrons, whose edge lies at a point near k = (0.22, 0.5, 0.33): 0.56 mₑ along b, 26.4 at 6° from [101] and 86 at 12° from [10−1], with a harmonic mean of 1.64. Their density-of-states mass, with all bands and valleys, is 9.60 mₑ. Two bands meet at the edge, to within 5 meV.", "Holes, whose edge lies at Γ: 3.13 mₑ along a, 3.28 along b and 85 normal to the ab plane, with a harmonic mean of 4.71. Their density-of-states mass, with all bands and valleys, is 4.82 mₑ. At the edge's own wavevector, the next band lies 0.25 eV lower. Among the states within 0.1 eV of the edge, that vertical distance falls to about 0.12 eV."], "on_the_method": {"known_error": "We have no test on crystals of molecules or on bands as narrow as its holes', whose masses depend strongly on the functional, and whose real carriers often hop as small polarons."}}, "run_times": {"this_property": ["r²SCAN+rVV10 single point with band energies, 7 runs (44 atoms, 24 k-points): from 7 s (bands at 1 k-point) to 53 s (bands at 320 k-points) on 16 vCPUs (AMD EPYC), summing to 3.8 min.", "BoltzTraP2, band interpolation and Boltzmann transport (44 atoms, 6 bands, 786 irreducible k-points): 17 s on 4 vCPUs (Intel Xeon).", "Together these used 61 vCPU-minutes."]}}